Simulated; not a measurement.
{"material": "HfO2 with Y on 12.5% of the cation sites and compensating vacancies on 3.12% of the O sites, as a (111) film at +2% biaxial strain", "series": ["HfO2 with 2n Y on cation sites and n anion vacancies, in a cell of 32 formula units, as a (111) film at +2% strain: the number n changes", "Fluorite oxides with 4 Y on cation sites and 2 anion vacancies, in a cell of 32 formula units, as a (111) film at +2% strain: the host changes", "HfO2 with 4 X on cation sites and 2 anion vacancies, in a cell of 32 formula units, as a (111) film at +2% strain: the element X changes", "HfO2 with 4 Y on cation sites and 2 anion vacancies, in a cell of 32 formula units, as a (111) film: the strain changes"], "method": "Plane-wave PAW DFT in our DFT code, with static nuclei, in a neutral periodic cell of 32 formula units, Hf28Y4O62. Structures were searched with the learned potential PET-MAD, which also proposed the steps, and relaxed on r²SCAN+rVV10's forces at the k-point (¼, ¼, ¼). Values in r²SCAN, PBEsol and LDA are each relaxed again in that functional, on its own lattice, and HSE06's are single points on the r²SCAN+rVV10 structures. Energies, gaps and charges are taken on four k-points that include Γ, after a search for lower electronic states, which also tries spin in the main method, and in the others if the gap is narrow. A gap is between the last filled and the first empty level there, a defect's included. The smooth cutoff is centred at 570 eV, or 510 eV in HSE06. The film is a bulk cell with no surfaces, whose plane is held at this strain from the same composition's stress-free polar phase (positive is tensile). It can stretch and shear out of that plane. The polar phase's long axis is a, its polar and spacer layers alternate along b, and its polar axis is c. Space groups are those of the pure oxides. The starting state was tested for a plateau by relaxing its atoms further, towards 0.001 eV/Å, and then its cell if they moved, and any fall of over 0.5 meV per formula unit was kept. The reversed states and any minimum on a route weren't tested so. The cations are in one fixed quasi-random arrangement. Coordinations are Hoppe's effective ones, with their weighted bond lengths. The dopants' and vacancies' sites aren't searched again in the reversed state, so it can differ in energy. Uniform reversal is a climbing elastic band on which the rows of anions along c are held in step, as is the ions' net shift along a and b. The atoms are otherwise free. A barrier is its top over the starting state. That top wasn't tested for a second unstable direction, so a lower way may lie beside it. The polarisation is half the charge that a reversal moves along c, by Berry phases. Those phases, and the images' and the reversed state's energies, are at (¼, ¼, ¼). The steepest slope is the field along c at which the band's own path would run downhill throughout. Nothing is relaxed in a field, so it only estimates the intrinsic coercive field. Real films switch by nuclei and moving walls, at lower fields. The free path holds no atoms, and its barrier depends on the cell's size. It was searched with PET-MAD, on which its way between the saddles rests. The other methods have only the saddle that is highest in the main one.", "known_errors": ["The checks against measurements give mean differences, for r²SCAN+rVV10 unless another method is named. Our marks were set beforehand. A value's is in brackets, and changes between compositions or stresses have to be within 50% of their size, with 80% going the right way.", "The polarisation by the tetragonal route, against spontaneous ones inferred from Y-doped HfO2 films: 12% off on 3 values (mark 20%). This met our marks.", "That polarisation, against √3 times the remanent one of (111) HfO2 films with Ce, Y or Zr: 2.1 times as large on 5 values (mark 20%); the changes are 46% off; 2 of 2 go the right way. This missed our marks. A remanent value counts only the part of a film that is polar and switches.", "The steepest slope of a uniform reversal's energy against its polarisation, on the route where it's least, against the coercive fields along c of (111) HfO2 films with Ce, Y or Zr: 7.7 times as large on 5 values (mark 50%). This missed our marks. Films switch by nuclei and moving walls.", "Barriers have no measured values. Other dopants weren't checked, nor the effects of vacancies or strain.", "VASP's r²SCAN+rVV10 differs by 4% on 22 barriers (of 74 meV per formula unit on average).", "In undoped crystals, on 24 barriers (of 106 meV per formula unit on average), the differences from the RPA are 5% for r²SCAN+rVV10, 7% for r²SCAN, 5% for PBEsol, 9% for LDA and 12% for HSE06.", "The free path is searched twice, the second time harder, and the lower sound one is kept. ", "Our DFT code warns that the Berry phases' mesh is coarse, but 2×2×4 k-points changed 15 polarisations by 0.3% at most.", "Another quasi-random arrangement of the dopants changed 48 uniform barriers by 11% on average, and 37 meV per formula unit at most."], "doubts": ["Some of these results are doubtful; see the notes after them."], "starting_state": {"r²SCAN+rVV10": {"a_b_c_A": [5.272, 5.104, 5.134], "angles_deg": [91.5, 91.7, 91.5], "volume_per_cation_site_A3": 34.5, "by_element": {"Y": {"coordination": 6.7, "bond_A": 2.296, "bader_charge_e": 2.25}, "Hf": {"coordination": 6.4, "bond_A": 2.132, "bader_charge_e": 2.73}, "O": {"coordination": 3.3, "bond_A": 2.146, "bader_charge_e": -1.38}}, "mean_anion_shifts_from_fluorite_A": {"tetragonal_along_a": 0.312, "polar_along_c": 0.218, "antipolar_along_c": 0.219}, "mean_stress_in_the_plane_GPa": 5.6}, "gap_eV": {"r²SCAN+rVV10": 4.26, "HSE06": 5.4}}, "uniform_reversal": {"by the tetragonal structure": {"motion": "The threefold oxygens go back through their fluorite sites, and the same layers end polar.", "barrier_meV_per_formula_unit": {"r²SCAN+rVV10": 34.5, "r²SCAN": 33.5, "PBEsol": 31.6, "HSE06": 33.1}, "polarisation_uC_per_cm2": {"r²SCAN+rVV10": 36.3, "r²SCAN": 34.6, "PBEsol": 37.0}, "steepest_slope_as_a_field_there_and_back_MV_per_cm": {"r²SCAN+rVV10": [5.7, 2.5], "r²SCAN": [5.8, 2.5], "PBEsol": [4.7, 2.3]}, "reversed_state's_energy_meV_per_formula_unit": {"r²SCAN+rVV10": 29.7, "r²SCAN": 28.7, "PBEsol": 27.3}, "r²SCAN+rVV10": {"band": "It began as a straight one by the undistorted tetragonal structure, since a band by way of the relaxed tetragonal minimum was higher.", "polarisation_normal_to_the_film_uC_per_cm2": 20.5, "anions'_mean_travel_against_the_cations_A": 0.408, "effective_charge_of_an_anion_over_that_travel_e": -1.98, "images": {"charge_switched_uC_per_cm2": [0.0, 5.2, 10.9, 17.1, 23.5, 30.3, 35.6, 40.3, 46.2, 53.5, 59.8, 67.2, 72.5], "energy_meV_per_formula_unit": [0.0, 3.0, 9.4, 16.6, 22.0, 23.2, 25.1, 29.2, 31.7, 33.4, 34.3, 31.9, 29.7], "largest_force_left_eV_per_A": 0.04}}, "top": {"r²SCAN+rVV10": {"a_b_c_A": [5.261, 5.108, 5.12], "angles_deg": [91.6, 92.0, 91.5], "volume_per_cation_site_A3": 34.35, "by_element": {"Y": {"coordination": 6.8, "bond_A": 2.286, "bader_charge_e": 2.25}, "Hf": {"coordination": 6.2, "bond_A": 2.125, "bader_charge_e": 2.73}, "O": {"coordination": 3.2, "bond_A": 2.141, "bader_charge_e": -1.38}}, "mean_anion_shifts_from_fluorite_A": {"tetragonal_along_a": 0.286, "polar_along_c": -0.115, "antipolar_along_c": -0.124}, "mean_stress_in_the_plane_GPa": 3.9}, "gap_eV": {"r²SCAN+rVV10": 4.4, "HSE06": 5.52}}}, "with the layers changing roles": {"motion": "The spacer layers turn polar as the polar ones turn into spacers. Halfway is the Pbcn structure, or the tetragonal one where the antipolar shift vanishes.", "barrier_meV_per_formula_unit": {"r²SCAN+rVV10": 33.5, "r²SCAN": 32.6, "HSE06": 32.8}, "polarisation_uC_per_cm2": {"r²SCAN+rVV10": 37.1, "r²SCAN": 35.9}, "steepest_slope_as_a_field_there_and_back_MV_per_cm": {"r²SCAN+rVV10": [4.0, 1.0], "r²SCAN": [4.4, 1.6]}, "reversed_state's_energy_meV_per_formula_unit": {"r²SCAN+rVV10": 31.9, "r²SCAN": 29.8}, "antipolar_shift_near_halfway_A": {"r²SCAN+rVV10": 0.08, "r²SCAN": 0.09}, "r²SCAN+rVV10": {"polarisation_normal_to_the_film_uC_per_cm2": 21.0, "anions'_mean_travel_against_the_cations_A": 0.418, "effective_charge_of_an_anion_over_that_travel_e": -1.97, "images": {"charge_switched_uC_per_cm2": [0.0, 0.6, -0.9, 0.9, 4.0, 8.5, 14.9, 23.5, 33.4, 45.6, 56.7, 65.0, 74.2], "energy_meV_per_formula_unit": [0.0, 0.2, 0.3, 0.2, 1.9, 5.8, 10.5, 16.7, 20.9, 23.4, 30.7, 33.4, 31.9], "largest_force_left_eV_per_A": 0.04}}, "top": {"r²SCAN+rVV10": {"a_b_c_A": [5.27, 5.12, 5.108], "angles_deg": [91.6, 92.0, 91.3], "volume_per_cation_site_A3": 34.41, "by_element": {"Y": {"coordination": 6.7, "bond_A": 2.293, "bader_charge_e": 2.25}, "Hf": {"coordination": 6.3, "bond_A": 2.124, "bader_charge_e": 2.73}, "O": {"coordination": 3.2, "bond_A": 2.14, "bader_charge_e": -1.38}}, "mean_anion_shifts_from_fluorite_A": {"tetragonal_along_a": 0.298, "polar_along_c": -0.144, "antipolar_along_c": 0.16}, "mean_stress_in_the_plane_GPa": 3.9}, "gap_eV": {"r²SCAN+rVV10": 4.13, "HSE06": 5.25}}}, "across the cation planes": {"motion": "The threefold oxygens go on through a plane of cations, by the Pbcm structure. That moves charge the opposite way to the other two routes.", "barrier_meV_per_formula_unit": {"r²SCAN+rVV10": 196.4, "r²SCAN": 205.2, "PBEsol": 190.2, "LDA": 191.5, "HSE06": 218.6}, "polarisation_uC_per_cm2": {"r²SCAN+rVV10": 72.9, "r²SCAN": 73.8, "PBEsol": 72.7, "LDA": 73.3}, "steepest_slope_as_a_field_there_and_back_MV_per_cm": {"r²SCAN+rVV10": [23.9, 30.8], "r²SCAN": [22.6, 30.2], "PBEsol": [22.9, 30.5], "LDA": [25.0, 30.5]}, "reversed_state's_energy_meV_per_formula_unit": {"r²SCAN+rVV10": 20.1, "r²SCAN": 20.3, "PBEsol": 17.2, "LDA": 17.9}, "r²SCAN+rVV10": {"polarisation_normal_to_the_film_uC_per_cm2": 41.2, "anions'_mean_travel_against_the_cations_A": 0.802, "effective_charge_of_an_anion_over_that_travel_e": -2.02, "images": {"charge_switched_uC_per_cm2": [0.0, 7.1, 16.6, 30.8, 50.9, 75.3, 98.3, 119.2, 130.7, 138.4, 145.8], "energy_meV_per_formula_unit": [0.0, 8.2, 52.6, 111.2, 172.1, 196.2, 167.8, 121.0, 90.8, 42.7, 20.1], "largest_force_left_eV_per_A": 0.08}}, "top": {"r²SCAN+rVV10": {"a_b_c_A": [5.314, 5.057, 5.081], "angles_deg": [92.6, 91.8, 91.5], "volume_per_cation_site_A3": 34.07, "by_element": {"Y": {"coordination": 6.6, "bond_A": 2.304, "bader_charge_e": 2.25}, "Hf": {"coordination": 6.1, "bond_A": 2.121, "bader_charge_e": 2.71}, "O": {"coordination": 3.1, "bond_A": 2.127, "bader_charge_e": -1.37}}, "mean_anion_shifts_from_fluorite_A": {"tetragonal_along_a": 0.315, "polar_along_c": 0.627, "antipolar_along_c": 0.625}, "mean_stress_in_the_plane_GPa": 6.1}, "gap_eV": {"r²SCAN+rVV10": 3.83, "HSE06": 4.94}}}}, "easiest_uniform_route": {"r²SCAN+rVV10": "with the layers changing roles or by the tetragonal structure (within 2 meV)", "r²SCAN": "with the layers changing roles or by the tetragonal structure (within 2 meV)", "HSE06": "with the layers changing roles or by the tetragonal structure (within 2 meV)"}, "lowest_free_path_found": {"search": "PET-MAD relaxed 14 paths, towards 3 reversed states. The one that was kept, by its r²SCAN+rVV10 top, began as the route by the tetragonal structure, taken as a moving front. It has 3 high summits in PET-MAD, of which r²SCAN+rVV10 refined 1.", "barrier_meV_per_formula_unit": {"r²SCAN+rVV10": 30.0, "r²SCAN": 28.9, "PBEsol": 27.7, "LDA": 29.0, "HSE06": 27.6}, "r²SCAN+rVV10": {"barrier_eV_per_cell": 0.96, "barrier_over_the_lowest_uniform_one": 0.9, "rows_of_oxygen_at_the_top": {"under a fifth of the way": 0, "on their way": 0, "over four fifths of the way": 8}}, "top": {"r²SCAN+rVV10": {"a_b_c_A": [5.28, 5.102, 5.131], "angles_deg": [91.5, 91.6, 91.4], "volume_per_cation_site_A3": 34.51, "by_element": {"Y": {"coordination": 6.8, "bond_A": 2.289, "bader_charge_e": 2.25}, "Hf": {"coordination": 6.3, "bond_A": 2.128, "bader_charge_e": 2.73}, "O": {"coordination": 3.3, "bond_A": 2.144, "bader_charge_e": -1.38}}, "mean_anion_shifts_from_fluorite_A": {"tetragonal_along_a": 0.303, "polar_along_c": -0.169, "antipolar_along_c": -0.175}, "mean_stress_in_the_plane_GPa": 5.0}, "gap_eV": {"r²SCAN+rVV10": 4.32, "HSE06": 5.43}}}, "changes": {"from": "HfO2 with Y on 12.5% of the cation sites and compensating vacancies on 3.12% of the O sites, as a (111) film at 0% biaxial strain", "the barrier to uniform reversal by the tetragonal structure, in meV per formula unit": {"r²SCAN+rVV10": -6.1, "r²SCAN": -10.9, "PBEsol": -5.7, "HSE06": -6.7, "methods_agree_on_the_sign": "yes among these, but there is no value in LDA", "note": "The other case's record lists a doubt on this."}, "the barrier to uniform reversal with the layers changing roles, in meV per formula unit": {"r²SCAN+rVV10": -16.4, "r²SCAN": -16.5, "HSE06": -15.4, "methods_agree_on_the_sign": "yes among these, but there is no value in PBEsol and LDA"}, "the barrier to uniform reversal across the cation planes, in meV per formula unit": {"r²SCAN+rVV10": 12.2, "r²SCAN": 12.5, "PBEsol": 11.1, "LDA": 11.4, "HSE06": 12.5, "methods_agree_on_the_sign": "yes"}, "the barrier on the lowest free path found, in meV per formula unit": {"r²SCAN+rVV10": -6.6, "r²SCAN": -8.3, "PBEsol": -6.1, "LDA": -2.5, "HSE06": -6.9, "methods_agree_on_the_sign": "yes"}, "the polarisation that reverses by the tetragonal structure, in μC/cm²": {"r²SCAN+rVV10": -1.1, "r²SCAN": -2.3, "PBEsol": -1.0, "methods_agree_on_the_sign": "yes among these, but there is no value in LDA", "note": "The other case's record lists a doubt on this."}, "the polarisation that reverses across the cation planes, in μC/cm²": {"r²SCAN+rVV10": 2.6, "r²SCAN": 3.3, "PBEsol": 2.7, "LDA": 2.3, "methods_agree_on_the_sign": "yes"}}, "r²SCAN+rVV10_structure_at_the_top_with_the_layers_changing_roles": {"cell_A": [[10.537, -0.08, -0.206], [-0.161, 10.236, -0.206], [-0.161, -0.08, 10.215]], "fractional_positions": {"Y": "0.0015 0.0008 0.0215; 0.2403 0.5140 0.2765; 0.5069 0.4841 0.5267; 0.4868 0.7518 0.7658", "Hf": "0.0155 0.0016 0.5254; 0.9920 0.2680 0.2825; 0.9900 0.2622 0.7793; 0.0072 0.5019 0.0286; 0.0134 0.4937 0.5336; 0.9844 0.7618 0.2806; 0.9862 0.7494 0.7751; 0.2279 0.9916 0.2654; 0.2391 0.9812 0.7687; 0.2454 0.2282 0.9903; 0.2648 0.2381 0.5107; 0.2337 0.4938 0.7774; 0.2553 0.7588 0.0251; 0.2447 0.7464 0.5265; 0.5130 0.0014 0.0203; 0.5194 0.0076 0.5296; 0.5088 0.2400 0.2708; 0.4902 0.2606 0.7826; 0.5166 0.5039 0.0150; 0.5073 0.7375 0.2567; 0.7385 0.9920 0.2805; 0.7399 0.9860 0.7763; 0.7674 0.2510 0.0227; 0.7661 0.2532 0.5263; 0.7326 0.4951 0.2797; 0.7369 0.4894 0.7767; 0.7619 0.7570 0.0211; 0.7568 0.7543 0.5284", "O": "0.1722 0.1081 0.1218; 0.0954 0.1226 0.3727; 0.1793 0.1005 0.6158; 0.1036 0.1190 0.8679; 0.1049 0.3730 0.1544; 0.1409 0.3725 0.4154; 0.1011 0.3666 0.6584; 0.1378 0.3678 0.9036; 0.1605 0.6121 0.1066; 0.0897 0.6266 0.3861; 0.1576 0.6075 0.6324; 0.0709 0.5960 0.8622; 0.1070 0.8579 0.1526; 0.1402 0.8801 0.4031; 0.1027 0.8638 0.6479; 0.1390 0.8562 0.8931; 0.4137 0.1611 0.1072; 0.3542 0.0909 0.3873; 0.4360 0.1580 0.6129; 0.3399 0.1396 0.8492; 0.3849 0.3548 0.3681; 0.3483 0.3748 0.6577; 0.3846 0.3764 0.9243; 0.4033 0.6128 0.1304; 0.3441 0.7130 0.3628; 0.3912 0.6377 0.6078; 0.3299 0.6385 0.8814; 0.3615 0.8837 0.1594; 0.3549 0.8958 0.6243; 0.3816 0.8953 0.9013; 0.6632 0.1207 0.1311; 0.5936 0.0985 0.3717; 0.6806 0.1006 0.6148; 0.5869 0.1079 0.8676; 0.5838 0.3809 0.1558; 0.6490 0.3522 0.3958; 0.6161 0.3527 0.6580; 0.6403 0.3642 0.9068; 0.6570 0.6251 0.1273; 0.5784 0.5938 0.3614; 0.6685 0.6095 0.6251; 0.5886 0.5979 0.8677; 0.6045 0.8756 0.1460; 0.6290 0.8583 0.3955; 0.6121 0.8707 0.6444; 0.6406 0.8715 0.9057; 0.9178 0.1651 0.1233; 0.8388 0.1489 0.3689; 0.9288 0.1525 0.6167; 0.8423 0.1366 0.8729; 0.8442 0.3992 0.1450; 0.8907 0.3983 0.3969; 0.8603 0.3910 0.6495; 0.8876 0.3821 0.8998; 0.9164 0.6518 0.1205; 0.8249 0.6556 0.3637; 0.9144 0.6494 0.6117; 0.8326 0.6390 0.8734; 0.8513 0.8898 0.1508; 0.8882 0.8953 0.3981; 0.8590 0.8913 0.6459; 0.8814 0.8749 0.8897"}}, "notes_on_the_results": {"doubts": ["In LDA, the reversed state of the route by the tetragonal structure relaxed to a structure nearer to the tetragonal phase. It ended 0.32 Å rms from the pure tetragonal phase, with 2 atoms over 0.7 Å from its sites, and 19% of the way to the polar phase.", "In PBEsol, the reversed state of the route with the layers changing roles relaxed to a structure nearer to the tetragonal phase. It ended 0.29 Å rms from the pure tetragonal phase, with 0 atoms over 0.7 Å from its sites, and 30% of the way to the polar phase.", "In LDA, the reversed state of the route with the layers changing roles relaxed to a structure nearer to the tetragonal phase. It ended 0.28 Å rms from the pure tetragonal phase, with 0 atoms over 0.7 Å from its sites, and 28% of the way to the polar phase."]}, "run_times": ["tighter r²SCAN+rVV10 relaxations of the phases in our DFT code, 6 runs (94 atoms): 63 to 347 s each on 8 vCPUs (AMD EPYC 9755, Intel Xeon).", "one route's r²SCAN+rVV10 relaxations and elastic bands in our DFT code, with starts and steps from PET-MAD, 4 runs (94 atoms): 816 to 1,496 s each on 8 vCPUs (AMD EPYC 9755).", "a search for paths with PET-MAD, and its r²SCAN+rVV10 saddles in our DFT code, 2 runs (94 atoms): 1,568 to 2,448 s each on 16 vCPUs (AMD EPYC 9755).", "r²SCAN+rVV10 single points in our DFT code, with a search for lower electronic states and Bader charges (94 atoms): 2,197 s on 8 vCPUs (AMD EPYC 9755).", "the phases, bands and saddle relaxed again in r²SCAN, in our DFT code, with steps from PET-MAD (94 atoms): 2,486 s on 8 vCPUs (AMD EPYC 9755).", "tighter r²SCAN relaxations of the phases in our DFT code (94 atoms): 435 s on 8 vCPUs (AMD EPYC 9755).", "r²SCAN single points in our DFT code, with a search for lower electronic states (94 atoms): 1,171 s on 8 vCPUs (AMD EPYC 9755).", "the phases, bands and saddle relaxed again in PBEsol, in our DFT code, with steps from PET-MAD (94 atoms): 1,326 s on 8 vCPUs (AMD EPYC 9755).", "tighter PBEsol relaxations of the phases in our DFT code (94 atoms): 249 s on 8 vCPUs (AMD EPYC 9755).", "PBEsol single points in our DFT code, with a search for lower electronic states (94 atoms): 202 s on 8 vCPUs (AMD EPYC 9755).", "the phases, bands and saddle relaxed again in LDA, in our DFT code, with steps from PET-MAD (94 atoms): 1,242 s on 8 vCPUs (AMD EPYC 9755).", "tighter LDA relaxations of the phases in our DFT code (94 atoms): 334 s on 8 vCPUs (AMD EPYC 9755).", "LDA single points in our DFT code, with a search for lower electronic states (94 atoms): 236 s on 8 vCPUs (AMD EPYC 9755).", "HSE06 single points in our DFT code, with a search for lower electronic states, 3 runs (94 atoms): 15 to 80 s each on one H100.", "r²SCAN+rVV10 single points in our DFT code, with a search for lower electronic states and Berry phases (94 atoms): 2,846 s on 8 vCPUs (AMD EPYC 9755).", "r²SCAN single points in our DFT code, with a search for lower electronic states and Berry phases (94 atoms): 2,790 s on 8 vCPUs (AMD EPYC 9755).", "PBEsol single points in our DFT code, with a search for lower electronic states and Berry phases (94 atoms): 594 s on 8 vCPUs (AMD EPYC 9755).", "LDA single points in our DFT code, with a search for lower electronic states and Berry phases (94 atoms): 227 s on 8 vCPUs (AMD EPYC 9755)."]}